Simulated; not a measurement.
{"formula": "Sm2SiO4Se", "space_group": "Pbcm", "property": "core-level shift in X-ray photoemission", "of": {"line": "Si 2p", "reference": "silicon, in space group 227"}, "method": {"name": "r²SCAN without spin–orbit coupling, with a core electron taken out of one atom in a supercell of 64 atoms, and the valence electrons relaxed (ΔSCF). Our own script subtracts the reference crystal's result", "program": "VASP 6.6.1, with our DFT code and pydefect 0.10.1 for a charged supercell's images", "known_error": "In our tests on 16 lines of oxides with a gap, 11 shifts were 0.4 to 1.5 eV above the measured ones, by 1.1 on average, and the others, which were Ti's and those of the narrow-gap Bi₂O₂Se, were up to 0.8 below them."}, "notes": ["Those differ slightly, which adds to the error of any difference between the runs, and can by itself fail a check.", "The hole leaves the supercell charged. The screening part includes a correction of +0.43 eV for its periodic images, with the electrons' permittivity of 4.8 to 4.9 that our DFT code gives in r²SCAN.", "Where Si is bonded to oxygen or fluorine, as here, its line is less sure than usual. In our tests on oxides, a second code's shifts differed from VASP's by 0.3 to 0.5 eV.", "Counted from the valence band's top, as the known error's measurements of such crystals are too, a shift tells as much of that top as of the atom's charge. Counted from the Fermi level, as most spectra are, the line would lie higher by up to that top's real distance from the conduction band. The top is r²SCAN's, whose error differs between kinds of state, so a small shift between two crystals with unlike tops may be the functional's.", "The 4f electrons of Sm are held in the core, so the line is counted from a valence band's top that leaves out their levels, though those may be the real crystal's highest filled ones.", "The reference is counted from its valence band's top, so the shift is higher than it would be from its Fermi level, by up to its gap. The reference's hole is corrected for its periodic images, and that is subtracted with it.", "A positive shift is a higher binding energy than the reference's. The initial-state part is from the level's depth in the ground state, and the screening part is positive where the hole is screened less well than in the reference. Satellites, vibrations and surfaces are left out.", "The level's depth is from the crystal's own cell, and the screening part from two runs of the supercell with the same settings, with the hole and without. There the hole's atom is a species of its own, and the others may have softer PAW files.", "The reference was calculated at its measured structure.", "The remaining notes are on the crystal's structure and ground state.", "Sm is calculated as trivalent, with its 4f electrons held in the core, so their moment and levels are left out. Its PAW file is pslibrary's, regenerated with an added f projector that was set by agreement with VASP.", "Sm's empty 4f level may really lie below the conduction band, and narrow the gap.", "The gap in r²SCAN is usually too narrow, unless a real 4f level lies inside it."], "values": {"binding_energy_from_the_valence_band_top_eV": 101.4, "binding_energy_shift_eV": 2.61, "initial_state_part_eV": 0.84, "screening_part_eV": 1.77, "counted_from": "the valence band's top", "reference_counted_from": "the valence band's top"}, "structure": {"cell": {"a": 6.123, "b": 7.093, "c": 10.937}, "sites": [["Sm", "4c", 0.1079, 0.25, 0], ["Sm", "4d", 0.3705, 0.5332, 0.25], ["Si", "4c", 0.612, 0.25, 0], ["O", "8e", 0.2285, 0.573, 0.0323], ["O", "8e", 0.449, 0.2362, 0.6185], ["Se", "4d", 0.0773, 0.8842, 0.25]], "relaxed_in": "r²SCAN", "starting_structure": "a calculated one from the Materials Project"}, "ground_state": {"method": "r²SCAN", "program": "our DFT code", "energy_above_hull_meV_per_atom": 0, "magnetic_order_without_4f_moments": "none"}, "run_times": {"this_property": ["Our DFT code, r²SCAN DFPT permittivity and Born charges with their ground state (32 atoms, 24 k-points, 192-point k-mesh for the field's response in a reduced basis): 4.7 min on 16 vCPUs (AMD EPYC).", "pydefect, image-charge correction, 2 runs: 1 to 2 s each on 4 vCPUs.", "Our DFT code, r²SCAN DFPT permittivity and Born charges with their ground state (2 atoms, 9×9×9 k-mesh, further k-points of its own for the field's response): 3 s on 4 vCPUs (AMD EPYC).", "Its runs, timed or not, include those on its reference."]}}